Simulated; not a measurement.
{"formula": "ZnAl2Se4", "space_group": "I-4", "property": "relaxed structure and formation energy", "method": {"name": "r²SCAN", "program": "dft", "known_error": "On compounds other than oxides and halides in our tests, it missed measured formation enthalpies by 0.06 eV per atom and volumes by 1.6% on average. Its competing phases and elements may have used any of our builds. Put on one zero, their energies agreed within 0.13 meV per atom in nine of ten, but about one magnetic run in fifty ended in another state."}, "notes": ["A learned potential took the relaxation's first steps, and DFT finished it. No distortion of lower symmetry was looked for, except any that an order of spins or orbitals brings, so the crystal may be unstable against one.", "The hull is built from a list of measured and predicted phases of these elements, in the same method. Most of those were relaxed by a learned potential and then loosely by DFT, which in a few left the potential's cell as it was.", "A label such as Al1 counts that element's sites, in the structure's order.", "The formation energy is relative to hcp Zn, fcc Al and trigonal Se.", "The gap in r²SCAN is typically 20 to 30% too narrow, by our tests."], "values": {"formation_energy_eV_per_atom": -0.991, "energy_above_hull_meV_per_atom": 0, "cohesive_energy_eV_per_atom": 3.67, "band_gap_eV": 2.87, "gap_is_direct": true, "least_direct_gap_eV": 2.87, "density_g_per_cm3": 4.27, "volume_Å3_per_atom": 24.19, "magnetic_order": "none", "dimensions_of_bonding": 3, "is_polar": false, "nearest_neighbours_Å": {"Al–Se": 2.4, "Zn–Se": 2.47}, "neighbours": {"Zn": "4 Se at 2.47 Å [ZnSe₄ tetrahedron]", "Al1": "4 Se at 2.40 Å [AlSe₄ tetrahedron]", "Al2": "4 Se at 2.40 Å [AlSe₄ tetrahedron, angles 107 to 115°]", "Se": "2 Al at 2.40 Å and 1 Zn at 2.47 Å"}, "shortest_distances_of_other_pairs_Å": {"Zn–Al": 3.9, "Al–Al": 3.9}, "lowest_mixture_of_other_formulas": [{"formula": "Al2Se3", "space_group": "Cc", "share_of_atoms": 0.714, "formation_energy_eV_per_atom": -1.006, "structure_is_from": "the Materials Project"}, {"formula": "ZnSe", "space_group": "F-43m", "share_of_atoms": 0.286, "formation_energy_eV_per_atom": -0.851, "structure_is_from": "the Materials Project"}], "energy_above_that_mixture_meV_per_atom": -30}, "measured": ["Measured at an unlisted temperature: a = 5.503 Å and c = 10.900 Å (Hahn et al., Zeitschrift für anorganische und allgemeine Chemie 279, 241, 1955; COD 1537366). The relaxed volume is 2.6% larger. In the measured cell, the relaxed fractional coordinates put every atom within 0.02 Å of its measured place.", "The measured band gap is 3.52 eV, at 13 K, by optical spectroscopy, on a single crystal, taken here to be of the form with space group I-4 (Hyun et al., 2000).", "A measured gap includes the effects of vibrations and of spin–orbit coupling, which usually narrow it, and an optical one is lower again by the exciton's binding. Where the gap is indirect, a value that isn't said to be direct or indirect may be the lowest direct gap.", "Measured: band gap 3.5 eV (single crystal, 298 K).", "Measured: density 4.37 g/cm³ (chalcopyrite type).", "Measured: density 4.37 g/cm³ (direct experimental density, not x-ray).", "Measured: volume 23.58 Å³/atom (diffraction)."], "structure": {"cell": {"a": 5.571, "c": 10.909}, "sites": [["Zn", "2a", 0, 0, 0], ["Al", "2b", 0, 0, 0.5], ["Al", "2c", 0, 0.5, 0.25], ["Se", "8g", 0.2385, 0.2511, 0.6313]], "relaxed_in": "r²SCAN", "before_relaxation": {"source": "a measured one from the Crystallography Open Database", "space_group": "I-4", "cell": {"a": 5.503, "c": 10.9}, "sites": [["Zn", "2a", 0, 0, 0], ["Al", "2b", 0, 0, 0.5], ["Al", "2c", 0, 0.5, 0.25], ["Se", "8g", 0.24, 0.25, 0.63]]}}, "notes_on_the_results": {"notes": ["Through its 4 Se, Zn shares corners with 8 Al. Through its 4 Se, each Al shares corners with 4 Zn and 4 Al (Al–Se–Al 109°).", "Only estimates put some other structures of this formula higher, so one may still be lower. They rest partly on a stored DFT result in the DFT code's r²SCAN+rVV10, shifted by a fit to the scale of the DFT code's r²SCAN, and partly on a structure that a learned potential relaxed, and DFT didn't. The nearest are in space groups Fd-3m and Pm, and are estimated to lie about 45 and 50 meV per atom higher.", "The relaxed crystal is itself among the listed phases, one from the Materials Project, and the Materials Project or the COD lists a sample in its space group.", "No moments survive from a start with parallel spins.", "The band gap is direct, at Γ."]}, "run_times": {"relaxation_and_ground_state": ["r²SCAN single point, 2 runs (7 atoms): 11 s (4×4×4 k-mesh, spin-polarised) and 15 s (245 k-points) on 4 vCPUs (AMD EPYC).", "r²SCAN relaxation (7 atoms, 4×4×4 k-mesh, 3 steps): 10 s on 4 vCPUs (AMD EPYC).", "r²SCAN single point with band energies, 2 runs (7 atoms, 4×4×4 k-mesh): 15 s (bands at 28 k-points) and 25 s (bands at 80 k-points) on 4 vCPUs (AMD EPYC).", "Together these used 5.1 vCPU-minutes."]}}